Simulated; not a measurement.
{"formula": "VMn5Ga4", "space_group": "P4/mmm", "property": "relaxed structure and formation energy", "method": {"name": "r²SCAN", "program": "dft", "known_error": "On magnetic metals in our tests, it missed measured formation enthalpies by 0.08 eV per atom and volumes by 2% on average. Its competing phases and elements may have used any of our builds. Put on one zero, their energies agreed within 0.13 meV per atom in nine of ten, but about one magnetic run in fifty ended in another state."}, "notes": ["A learned potential took the relaxation's first steps, and DFT finished it. No distortion of lower symmetry was looked for, except any that an order of spins or orbitals brings, so the crystal may be unstable against one.", "The hull is built from a list of measured and predicted phases of these elements, in the same method. Most of those were relaxed by a learned potential and then loosely by DFT, which in a few left the potential's cell as it was.", "In our tests the cohesive energies of 22 transition metals missed by 0.4 eV per atom on average, and a compound carries its elements' errors in proportion.", "The states at the Fermi level are averaged over about 0.1 eV.", "A label such as Mn1 counts that element's sites, in the structure's order.", "The formation energy is relative to bcc V, antiferromagnetic δ-Mn (lower in r²SCAN than its usual form) and α-Ga.", "Our list of phases has no other structure of this formula, so none was compared.", "r²SCAN can give a metal moments that are too large, or that the real one lacks, and can choose the wrong order.", "r²SCAN's large moments on Mn made several metals' volumes over 5% too large in our tests."], "caution": "Some of these results are doubtful; see the notes after them.", "structure": {"cell": {"a": 3.015, "c": 15.704}, "sites": [["V", "1a", 0, 0, 0], ["Mn", "1d", 0.5, 0.5, 0.5], ["Mn", "2h", 0.5, 0.5, 0.091], ["Mn", "2h", 0.5, 0.5, 0.2937], ["Ga", "2g", 0, 0, 0.1888], ["Ga", "2g", 0, 0, 0.3949]], "relaxed_in": "r²SCAN", "before_relaxation": {"source": "a calculated one from the Alexandria database", "space_group": "P4/mmm", "cell": {"a": 2.836, "c": 16.322}, "sites": [["V", "1a", 0, 0, 0], ["Mn", "1d", 0.5, 0.5, 0.5], ["Mn", "2h", 0.5, 0.5, 0.0864], ["Mn", "2h", 0.5, 0.5, 0.2861], ["Ga", "2g", 0, 0, 0.183], ["Ga", "2g", 0, 0, 0.3925]]}}, "values": {"formation_energy_eV_per_atom": -0.203, "energy_above_hull_meV_per_atom": 63, "cohesive_energy_eV_per_atom": 3.42, "band_gap_eV": 0.0, "states_at_fermi_level_per_eV_per_atom": 0.45, "unenhanced_sommerfeld_coefficient_mJ_per_K2_per_mol_of_atoms": 1.06, "density_g_per_cm3": 7.03, "volume_Å3_per_atom": 14.28, "magnetic_order": "ferrimagnetic", "kind_of_order_is_decided_in_this_method": false, "net_moment_μB_per_formula_unit": 8.13, "dimensions_of_bonding": 3, "is_polar": false, "nearest_neighbours_Å": {"V–Mn": 2.57, "Mn–Ga": 2.63}, "neighbours": {"V": "8 Mn at 2.57 Å, 2 Ga at 2.97 Å and 4 V at 3.02 Å", "Mn1": "8 Ga at 2.70 Å and 4 Mn at 3.02 Å", "Mn2": "4 V at 2.57 Å, 4 Ga at 2.63 Å and 5 Mn (1 at 2.86 and 4 at 3.02 Å)", "Mn3": "8 Ga (4 at 2.66 and 4 at 2.69 Å) and 4 Mn at 3.02 Å", "Ga1": "8 Mn (4 at 2.63 and 4 at 2.69 Å), 1 V at 2.97 Å and 4 Ga at 3.02 Å", "Ga2": "8 Mn (4 at 2.66 and 4 at 2.70 Å) and 4 Ga at 3.02 Å"}, "lowest_mixture_of_other_formulas": [{"formula": "MnGa", "space_group": "P4/mmm", "share_of_atoms": 0.6, "formation_energy_eV_per_atom": -0.236, "structure_is_from": "the Materials Project"}, {"formula": "Mn2VGa", "space_group": "Fm-3m", "share_of_atoms": 0.4, "formation_energy_eV_per_atom": -0.311, "structure_is_from": "the Materials Project"}], "energy_above_that_mixture_meV_per_atom": 63}, "notes_on_the_results": {"notes": ["The magnetic order is undecided, since the lowest states are too close to rank with confidence."]}, "run_times": {"relaxation_and_ground_state": ["The learned potential PET-OMat, first guess at the structure, which DFT may not use (10 atoms): 13 s on 4 vCPUs (AMD EPYC).", "r²SCAN single point, 2 runs (10 atoms, spin-polarised): 18 s (64 k-points) and 45 s (256 k-points, light settings) on 4 vCPUs (AMD EPYC).", "r²SCAN relaxation, 6 runs (10 atoms, spin-polarised): from 14 s (288 k-points, 2 steps) to 1.7 min (288 k-points, 12 steps) on 16 vCPUs (Intel Xeon), summing to 3.7 min.", "r²SCAN single point, 24 runs (10 atoms, 256 k-points, spin-polarised, light settings): 14 to 61 s each on 4 vCPUs, summing to 9.5 min.", "r²SCAN single point, 22 runs (spin-polarised): from 6 s (10 atoms, 676 k-points) to 36 s (20 atoms, 128 k-points, light settings) on 16 vCPUs, summing to 7.3 min.", "r²SCAN single point with band energies (10 atoms, 676 k-points, bands at 169 k-points, spin-polarised): 40 s on 16 vCPUs (Intel Xeon).", "Together these used 3.8 vCPU-hours."]}}